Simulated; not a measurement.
{"series": "Loss of NC4H8 from M(NMe2)3(NC4H8) as a radical, in the gas", "what_changes": "the central atom, M", "about": "These values are gathered from the members' own records, and the series may have further members that aren't given here. A pair of members is compared in the methods that have both. The methods disagree on it if two put it in opposite orders, each by more than any stated margin, and it's otherwise too close to tell if one is within that margin. Signs are counted likewise. A percentage is null where the mean size is within the margin. Agreement between methods doesn't show that they're right.", "quantities": [{"quantity": "the reaction's enthalpy at 298 K, in kJ/mol", "methods_and_checks": [{"for": ["Ti(NMe2)3(NC4H8)", "Hf(NMe2)3(NC4H8)"], "about": "Single points, in Gaussian bases, on PBE0-D3(BJ) structures, with shared vibrational and spin–orbit terms. CCSD(T) is in a triple-zeta basis, with MP2's correction to quadruple zeta. A member may never have been made. The check that follows covers only the members that are marked as within it. On 30 measured transition metals' bond enthalpies (nearly all to F, Cl or methyl, and none of them to Zr or Hf), ωB97M-V is off by a mean of 18 kJ/mol (4.8%), and passes the marks that were set beforehand."}, {"for": ["Si(NMe2)3(NC4H8)"], "about": "Single points, in Gaussian bases, on PBE0-D3(BJ) structures, with shared vibrational and spin–orbit terms. CCSD(T) is in a triple-zeta basis, with MP2's correction to quadruple zeta. A member may never have been made. The check that follows covers only the members that are marked as within it. On 36 measured main-group bond enthalpies (nearly all to H, halogens or alkyls, and none of them to Ga or In), ωB97M-V is off by a mean of 10 kJ/mol (3.1%), and passes the marks that were set beforehand."}], "members": [{"member": "Ti(NMe2)3(NC4H8)", "note": "ωB97M-V's reaction energy is 35 kJ/mol below CCSD(T)'s 358 (both electronic), so the main value is unsure.", "ωB97M-V": 312.0, "PBE0-D3(BJ)": 310.3, "r²SCAN-D4": 317.0, "ωB97M(2)": 339.0, "CCSD(T)": 347.5}, {"member": "Hf(NMe2)3(NC4H8)", "ωB97M-V": 390.3, "PBE0-D3(BJ)": 368.8, "r²SCAN-D4": 356.3, "ωB97M(2)": 395.0, "CCSD(T)": 393.3}, {"member": "Si(NMe2)3(NC4H8)", "ωB97M-V": 417.8, "PBE0-D3(BJ)": 384.8, "r²SCAN-D4": 366.3, "ωB97M(2)": 416.0, "CCSD(T)": 412.7}], "agreement": {"margin": 4.0, "all methods": {"on_each_member's_sign": {"agree": 3, "disagree": 0}, "on_each_pair's_order": {"agree": 3, "disagree": 0}}, "PBE0-D3(BJ) against ωB97M-V": {"on_each_member's_sign": {"agree": 3, "disagree": 0}, "on_each_pair's_order": {"agree": 3, "disagree": 0}, "mean_difference": -18.7, "mean_absolute_difference_as_percent_of_the_mean_size": 5.0, "mean_absolute_difference_in_changes_between_members_as_percent_of_their_mean_size": 29.6}, "r²SCAN-D4 against ωB97M-V": {"on_each_member's_sign": {"agree": 3, "disagree": 0}, "on_each_pair's_order": {"agree": 3, "disagree": 0}, "mean_difference": -26.8, "mean_absolute_difference_as_percent_of_the_mean_size": 8.1, "mean_absolute_difference_in_changes_between_members_as_percent_of_their_mean_size": 53.4}, "ωB97M(2) against ωB97M-V": {"on_each_member's_sign": {"agree": 3, "disagree": 0}, "on_each_pair's_order": {"agree": 3, "disagree": 0}, "mean_difference": 9.97, "mean_absolute_difference_as_percent_of_the_mean_size": 3.0, "mean_absolute_difference_in_changes_between_members_as_percent_of_their_mean_size": 27.2}, "CCSD(T) against ωB97M-V": {"on_each_member's_sign": {"agree": 3, "disagree": 0}, "on_each_pair's_order": {"agree": 3, "disagree": 0}, "mean_difference": 11.1, "mean_absolute_difference_as_percent_of_the_mean_size": 3.9, "mean_absolute_difference_in_changes_between_members_as_percent_of_their_mean_size": 38.4}}}, {"quantity": "the length of the bond that breaks, in Å", "methods_and_checks": ["Relaxed in PBE0-D3(BJ), in the DFT code. On 33 measured gas-phase bond lengths, PBE0-D3(BJ) is off by a mean of 0.009 Å (0.5%), and passes the marks that were set beforehand."], "members": [{"member": "Ti(NMe2)3(NC4H8)", "PBE0-D3(BJ)": 1.904}, {"member": "Hf(NMe2)3(NC4H8)", "PBE0-D3(BJ)": 2.039}, {"member": "Si(NMe2)3(NC4H8)", "PBE0-D3(BJ)": 1.714}]}]}